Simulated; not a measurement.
{"formula": "VO(AsO4)", "space_group": "Pna2_1", "property": "band gap", "method": {"name": "HSE06, without phonons or spin–orbit coupling, but for the values that name the coupling", "program": "dft", "known_error": "In our tests on 25 oxides of early transition metals to which it gave 2 to 4 eV, HSE06 missed the measured gap, mostly an edge of absorption, by 0.4 eV on average, and was usually too wide."}, "notes": ["HSE06's band edges were sought on its k-mesh, at points where the ground state's bands lie at or near their edges, and where its own levels pointed to a narrower gap. So a place that symmetry doesn't fix is usually taken from those bands, and is only rough.", "Coordinates of k are in the reciprocal axes of the conventional cell.", "The remaining notes are on the crystal's structure and ground state.", "The crystal lies 66 meV per atom above another structure of this formula, one built by analogy with a form of VPO₅, in space group Cc."], "caution": "The crystal's structure or ground state is in some doubt; see the notes after the results.", "values": {"band_gap_eV": 3.31, "gap_type": "indirect", "valence_top_at": "near k = (0, 0.33, 0)", "conduction_bottom_at": "Γ", "least_direct_gap_eV": 3.35, "least_direct_gap_at": "near k = (0, 0.33, 0)", "band_gap_with_spin_orbit_eV": 3.31}, "structure": {"cell": {"a": 11.107, "b": 6.471, "c": 5.259}, "sites": [["V", "4a", 0.0592, 0.1643, 0], ["As", "4a", 0.154, 0.4704, 0.4456], ["O", "4a", 0.0147, 0.0412, 0.2507], ["O", "4a", 0.0925, 0.7066, 0.4628], ["O", "4a", 0.102, 0.3, 0.6485], ["O", "4a", 0.1315, 0.3852, 0.138], ["O", "4a", 0.1962, 1.0016, 0.962]], "relaxed_in": "r²SCAN", "starting_structure": "a calculated one from the Alexandria database"}, "ground_state": {"method": "r²SCAN", "program": "dft", "energy_above_hull_meV_per_atom": 66, "band_gap_eV": 2.13, "magnetic_order": "none"}, "notes_on_the_results": {"notes": ["Spin–orbit coupling doesn't change the gap in r²SCAN on this structure, and so is taken not to change HSE06's.", "The remaining notes are on the crystal's structure and ground state.", "Another structure of this formula, a measured one (COD 2229493) in space group P2_1/c, lies 59 meV per atom below the crystal."]}, "run_times": {"this_property": ["HSE06 single point with band energies (28 atoms, 30 k-points, bands at 6 k-points): 49 s on 16 vCPUs (Intel Xeon).", "r²SCAN+SOC single point with band energies (28 atoms, 24 k-points, with a search for the band edges over many further k-points): 1.8 min on 16 vCPUs (Intel Xeon).", "Together these used 42 vCPU-minutes.", "Of these, the runs added for a study of the band edges with spin–orbit coupling (methods run: r²SCAN+SOC) used 29 vCPU-minutes.", "A calculation may also rest on runs that weren't added for it."]}}